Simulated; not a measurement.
{"formula": "Ra2In2O5", "space_group": "Ima2", "property": "point defect", "of": {"defect": "interstitial H"}, "method": {"name": "HSE06 supercell at one k-point, with the atoms held where r²SCAN left them after a search in PBEsol, and corrected for its size", "program": "VASP 6.6.1, with our DFT code for the band gap and the permittivities, and pydefect 0.10.1 for the correction", "known_error": "Hydrogen's levels were 0.09 eV from measured ones on average in eight semiconductors."}, "notes": ["Charges from +1 to −1 were calculated, in a supercell of 72 atoms whose images lie 9.5 Å apart. There, at one mean-value k-point, away from Γ, VASP relaxed eleven defect structures with PBEsol, and then, with r²SCAN, the best at each charge that the defect held. A relaxation stops, often at its first step in the second functional, once it is predicted to gain under 4 meV more in the first or 8 meV in the second, and that gain is counted. One that runs out of steps may have up to 50 meV left. The size correction (after Kumagai and Oba) uses a static permittivity of 13.5 to 16.4 by axis.", "VASP then ran HSE06 on three of the defect's structures and on the perfect cell, with the atoms held. Those are the states that were stable in r²SCAN or might become so, and the hybrid hasn't tested any other charge. The valence-band top is the perfect cell's highest level, moved by r²SCAN's step from its k-point to the true top, and the gap of 1.9 eV is HSE06's by our DFT code. These values leave out spin–orbit coupling, which hardly changes the ground state's gap.", "Only its likeliest places were calculated, so a lower one may have been missed. Only the nearest neighbours are listed, so longer bonds may be left out.", "A shallow level's depth isn't the hybrid's own, since the model takes its mass and permittivity from the study in r²SCAN.", "The remaining notes are on the crystal's structure and ground state.", "Nearly all the compounds of Ra from which the hull is built are copies of like elements' compounds, so a missing competing phase is likelier than usual.", "The gap of an oxide of Zn, Cd, In or tetravalent Sn in r²SCAN is often half the real one."], "caution": "Some of these results are doubtful; see the notes after them.", "structure": {"cell": {"a": 16.945, "b": 6.203, "c": 6.092}, "sites": [["Ra", "8c", 0.1112, 0.0101, 0], ["In", "4a", 0, 0, 0.4961], ["In", "4b", 0.25, 0.5599, 0.0163], ["O", "4b", 0.25, 0.6521, 0.3433], ["O", "8c", 0.0064, 0.7459, 0.2497], ["O", "8c", 0.1366, 0.0491, 0.4784]], "relaxed_in": "r²SCAN", "starting_structure": "a guess, made by putting other elements into another crystal's structure, with its cell estimated from like compounds, by learned potentials and a fit to DFT's volumes"}, "values": {"host_band_gap_eV": 1.89, "stable_charges": [1, 0], "transition_levels": [{"charges": "+1/0", "above_valence_band_eV": 1.87, "below_conduction_band_eV": 0.01, "kind": "shallow donor"}]}, "ground_state": {"method": "r²SCAN", "program": "our DFT code", "energy_above_hull_meV_per_atom": 10, "magnetic_order": "none"}, "notes_on_the_results": {"notes": ["As the Fermi level rises through the gap, the defect's charge goes from +1 to 0. (+1/0) is shallow: no deeper state of its electron was found, and a hydrogen-like model with a calculated band mass of 0.23 free-electron masses binds it by roughly 0.015 eV. No negative state was found to be stable in the gap (though the crossing (+1/−1) lies only 0.32 eV inside the conduction band).", "Counting from the valence-band top, the study from r²SCAN's energies, in the same gap, has (+1/0) shallow, about 0.015 eV from the conduction-band bottom by a hydrogen-like model.", "At a charge of +1, it has 1 O at 0.97 Å.", "In HSE06 some of the charge is in a band at a charge of 0, so that state is left out.", "These further numbers aren't settled. A state at a charge of 0 isn't counted, since some of the charge is in a band. If it is counted, then by HSE06's own states, at +1, 0 and −1, (+1/0) lies 0.63 eV inside the conduction band. The energy of so spread an electron depends on the cell. At its one k-point, the perfect crystal's lowest empty level lies 0.82 eV above the conduction-band bottom, and the electron gains up to 0.10 eV by exchange with itself."]}, "run_times": {"this_property": ["Our DFT code, r²SCAN single point (18 atoms, 32 k-points): 44 s on 4 vCPUs (Intel Xeon).", "Our DFT code, HSE06 single point with band energies (18 atoms, 32 k-points, bands at 1 k-point): 2.8 min on 32 vCPUs (Intel Xeon).", "Our DFT code, r²SCAN single point with band energies (18 atoms, 64 k-points, bands at 4 k-points): 84 s on 4 vCPUs (Intel Xeon).", "Our DFT code, r²SCAN DFPT Γ-point phonons, permittivity and Born charges with their ground state (18 atoms, 75 k-points, 192-point k-mesh for the field's response in a reduced basis): 44 min on 16 vCPUs (Intel Xeon).", "pydefect, finite-size charge corrections, 13 runs: 2 to 3 s each on 4 vCPUs, summing to 37 s.", "Its runs, timed or not, include those on the perfect crystal, and the semilocal search for the defect's structures."]}}